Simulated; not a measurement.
{"formula": "BaCaFe4O8", "space_group": "P-31m", "property": "altermagnetism and spin splitting", "method": {"name": "r²SCAN+U (U = 2.5 eV on Fe)", "program": "dft", "known_error": "Its classing of a given order agreed with a second analysis for all 137 antiferromagnets in our tests, and r²SCAN overstated the largest splitting by 40% in the one metal that we set against photoemission (Yang et al., arXiv:2405.12575)."}, "notes": ["A mean splitting is over a k-mesh with points where symmetry allows no splitting, which in our tests made it typically 5% too low, and can hide most of a small one.", "The search can miss an order that alternates from cell to cell, which would be no altermagnet. In our tests on 166 altermagnets that such a search had put below all other sorts of order, a missed one cut that lead by over 25% in a quarter of them, and lay below the altermagnet in two.", "The remaining notes are on the crystal's structure and ground state.", "In our tests on oxides, the gap in r²SCAN with a U missed measured ones by 0.5 eV on average, and was about as often too wide as too narrow.", "r²SCAN+U can choose the wrong magnetic order, or give one to a crystal that really has none."], "structure": {"cell": {"a": 5.421, "c": 7.695}, "sites": [["Ba", "1a", 0, 0, 0], ["Ca", "1b", 0, 0, 0.5], ["Fe", "4h", "1/3", "2/3", 0.2403], ["O", "2c", "1/3", "2/3", 0], ["O", "6k", 0.3319, 0, 0.3031]], "relaxed_in": "r²SCAN+U (U = 2.5 eV on Fe)", "starting_structure": "a measured one from the Crystallography Open Database"}, "values": {"is_altermagnet": true, "largest_spin_moment_within_a_sphere_μB": 3.66, "wave_type": "g", "mean_splitting_in_the_top_1_eV_of_filled_states_eV": 0.014, "mean_splitting_in_the_bottom_1_eV_of_empty_states_eV": 0.006, "largest_splitting_in_those_filled_states_eV": 0.093, "is_clearly_below_other_sorts_of_order": false, "best_other_order_less_best_altermagnet_meV_per_magnetic_atom": 0.3}, "ground_state": {"method": "r²SCAN+U", "program": "dft", "energy_above_hull_meV_per_atom": 0, "magnetic_order": "antiferromagnetic"}, "notes_on_the_results": {"notes": ["In the calculated order, spins are opposed in all of the Fe–Fe pairs at 3.13 Å and in all at 3.70 Å. The real crystal's pattern can be another.", "It is an altermagnet, of g-wave type. No translation or inversion takes one spin's atoms to the other's, but a twofold rotation does. So the two spins' bands are split, with a sign that changes across four surfaces through Γ. Of the orders that were searched, the best that isn't an altermagnet lies within 0.5 meV per Fe of it, which is too close to rank. That compares the best order of each sort on the structure and k-points of the search's rougher runs, and so leaves out what each gains by relaxing.", "The splittings leave out spin–orbit coupling, and are between each band and the same band of the other spin at its k-point. The largest splitting found in the top 1 eV of the filled states is 0.093 eV, between −0.24 and −0.15 eV from the valence top, at a point near k = (0.38, −0.05, 0.33). Bands are paired in order of energy, which understates a splitting where they cross. Here k is in the reciprocal axes of the conventional cell."]}}